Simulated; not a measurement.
{"formula": "Ca2CrHfO6", "space_group": "P2_1/c", "property": "effective masses", "method": {"name": "r²SCAN+U without spin–orbit coupling or phonons, as the bare bands' conductivity masses, averaged over each edge's carriers at 300 K", "program": "The DFT code and BoltzTraP2 26.3.1"}, "notes": ["A carrier's mass is the harmonic mean over directions.", "The distance to the next band is the least at one k-point, among the states within 0.1 eV of the edge.", "A density-of-states mass is that of one band with both spins which would hold as many carriers.", "The moments are held in their order, which a real crystal may have lost at 300 K. Another order, even of nearly the same energy, can halve or double a heavy mass.", "These masses can depend strongly on the U, and with the same U two codes differed by a quarter in one of our tests. Real carriers in such a crystal may hop as small polarons, which are left out.", "Coordinates of k are in the reciprocal axes of the conventional cell.", "The remaining notes are on the crystal's structure and ground state.", "r²SCAN+U can choose the wrong magnetic order, or give one to a crystal that really has none."], "caution": "Some of these results are doubtful; see the notes after them.", "values": {"electron_mass_mₑ": 10, "electron_masses_by_direction_mₑ": {"at 19° from the normal to the bc plane": 6.1, "at 19° from c": 14, "along b": 15}, "electron_density_of_states_mass_mₑ": 4.8, "effective_density_of_conduction_states_at_300_K_per_cm3": 2.7e+20, "conduction_bottom_at": "Γ", "distance_to_the_next_conduction_band_of_its_spin_eV": 0.0, "distance_to_the_conduction_bottom_of_the_other_spin_eV": 1.43, "hole_mass_mₑ": 5.7, "hole_masses_by_direction_mₑ": {"along b": 4.2, "at 4° from a": 4.4, "at 4° from the normal to the ab plane": 16}, "hole_density_of_states_mass_mₑ": 8.8, "effective_density_of_valence_states_at_300_K_per_cm3": 6.5e+20, "valence_top_at": "zone-boundary point k = (0.5, 0, 0)", "distance_to_the_next_valence_band_of_its_spin_eV": 0.0, "distance_to_the_valence_top_of_the_other_spin_eV": 0.78}, "structure": {"cell": {"a": 5.425, "b": 5.566, "c": 9.377, "beta": 125}, "sites": [["Ca", "4e", 0.237, 0.0467, 0.7489], ["Cr", "2a", 0, 0, 0], ["Hf", "2d", 0.5, 0, 0.5], ["O", "4e", 0.1528, 0.2133, 0.4521], ["O", "4e", 0.2375, 0.6982, 0.4563], ["O", "4e", 0.3243, 0.0249, 0.2382]], "relaxed_in": "r²SCAN+U (U = 1 eV on Cr)", "starting_structure": "a calculated one from the Alexandria database"}, "ground_state": {"method": "r²SCAN+U", "program": "dft", "energy_above_hull_meV_per_atom": 42, "magnetic_order": "ferromagnetic"}, "notes_on_the_results": {"notes": ["The gap of these bands, 0.76 eV, is well under HSE06's, 2.28, but HSE06 can overstate the gaps of such compounds, so either may be the nearer.", "The remaining notes are on the crystal's structure and ground state.", "In our tests on oxides of tetravalent or pentavalent Cr, so narrow a gap in r²SCAN with a U was typically a quarter of HSE06's. So it may be several times too narrow, though the only one that we could set against measurement was too wide."], "on_the_method": {"known_error": "We have no test on magnets or on bands as narrow as its electrons' and holes', whose masses depend strongly on the functional and the U, and whose real carriers often hop as small polarons."}}, "run_times": {"this_property": ["r²SCAN+U single point with band energies, 5 runs (20 atoms, 192 k-points, spin-polarised): from 41 s (bands at 74 k-points) to 81 s (bands at 320 k-points) on 16 vCPUs (AMD EPYC), summing to 5.2 min.", "BoltzTraP2, band interpolation and Boltzmann transport (20 atoms, 6 bands, 602 irreducible k-points): 8 s on 4 vCPUs (AMD EPYC).", "Together these used 84 vCPU-minutes."]}}